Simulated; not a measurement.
{"formula": "MgTiO3", "space_group": "R-3", "property": "the elastic constants, and the bulk, shear and Young's moduli", "method": {"name": "small strains, starting from the crystal as relaxed in r²SCAN+D4", "program": "our DFT code", "run_in": "r²SCAN+D4", "as_run": ["Our DFT code strained the relaxed crystal, in r²SCAN+D4."], "in_general": "The cell is strained slightly along each independent direction, its atoms are relaxed, and the elastic constants are read from the stresses, in the ground state's own method and magnetic order. The moduli are Hill's means for a dense polycrystal at 0 K. They say how a perfect crystal gives at first, and nothing of when it yields or breaks. Our DFT code, VASP or ABINIT gives the forces and stresses, and our own scripts fit the constants to them. Outside our DFT code they also relax the atoms, and they correct VASP's stress for its cutoff."}, "notes": ["Our DFT code strained the relaxed crystal, in r²SCAN+D4."], "values": {"bulk_modulus_in_GPa": 181, "shear_modulus_in_GPa": 97, "Young's_modulus_in_GPa": 246}, "structure": {"cell": {"a": 5.043, "c": 13.835}, "sites": [["Mg", "6c", 0, 0, 0.1453], ["Ti", "6c", 0, 0, 0.3561], ["O", "18f", 0.0179, 0.3715, 0.9199]], "relaxed_in": "r²SCAN+D4", "starting_structure": "a measured one from the Crystallography Open Database"}, "notes_on_the_results": {"notes": ["Elastic constants in GPa (atoms relaxed under strains of about 1%, x along a and y in the plane of a and b): C₁₁ = 349, C₁₂ = 147, C₁₃ = 93.0, C₃₃ = 286, C₄₄ = 87.9, C₁₄ = 15.4, C₁₅ = 5.5.", "A polycrystal, by Hill's mean: bulk modulus 181 GPa, shear modulus 96.7 GPa, Young's modulus 246 GPa, Poisson's ratio 0.27.", "A scan of these strained cells with the program dftd4 found no sharp step in D4."]}, "run_times": {"this_calculation": ["Our DFT code, r²SCAN+D4 relaxation in a fixed cell for the elastic constants, 5 runs (10 atoms, 6×6×6 k-mesh): from 8 s (2 steps) to 29 s (5 steps) on 16 vCPUs (AMD EPYC), summing to 88 s.", "dftd4, D4 dispersion coefficients under strain (10 atoms): 1 s on 4 vCPUs (AMD EPYC).", "Together these used 24 vCPU-minutes."]}}